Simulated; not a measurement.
{"formula": "Ag4TeO5", "space_group": "C2/c", "property": "quasiparticle band gap", "method": {"name": "G₀W₀ from HSE06 with the DFT code's correction for the incomplete basis, without phonons or spin–orbit coupling", "program": "The DFT code, with the basis correction from", "known_error": "In our tests on 27 compounds of Ag, G₀W₀ from HSE06 with the basis correction and the self-energy's diagonal alone missed 14 measured band gaps by 0.3 eV on average (by 11% in the median) and by 0.8 at worst, and was too wide in 13 and too narrow in 1. It lay from 0.01 eV above to 1.25 eV above the 13 measured optical gaps, which excitons can lower, and differed from them by 20% in the median. Spin–orbit coupling was included in 1 of those tests."}, "notes": ["Spin–orbit coupling on Te can narrow the gap by tenths of an eV or more where its p or d states form a band edge, above all a degenerate one.", "Coordinates of k are in the reciprocal axes of the conventional cell."], "caution": "Some of these results are doubtful; see the notes after them.", "values": {"band_gap_eV": 1.65, "gap_type": "indirect, but nearly direct", "valence_top_at": "zone-boundary point k = (0.5, 0.5, 0)", "conduction_bottom_at": "Γ", "least_direct_gap_eV": 1.67, "least_direct_gap_at": "Γ", "numerical_error_eV": 0.25, "quasiparticle_weight_at_valence_top": 0.77, "quasiparticle_weight_at_conduction_bottom": 0.81, "gap_between_the_same_states_in_HSE06_eV": 1.01, "gap_between_the_same_states_with_bare_exchange_eV": 7.8, "band_gap_with_spin_orbit_eV": null}, "structure": {"cell": {"a": 16.045, "b": 6.242, "c": 11.338, "beta": 105.26}, "sites": [["Ag", "4c", 0.25, 0.25, 0], ["Ag", "4e", 0, 0.0795, 0.25], ["Ag", "8f", 0.0625, 0.2319, 0.0284], ["Ag", "8f", 0.0914, 0.3669, 0.754], ["Ag", "8f", 0.2017, 0.1, 0.2306], ["Te", "8f", 0.1499, 0.2761, 0.4947], ["O", "8f", 0.0581, 0.4355, 0.3926], ["O", "8f", 0.0884, 0.1491, 0.6004], ["O", "8f", 0.124, 0.0316, 0.3888], ["O", "8f", 0.1813, 0.4819, 0.1028], ["O", "8f", 0.2392, 0.37, 0.4065]], "relaxed_in": "r²SCAN", "starting_structure": "a calculated one from the Materials Project"}, "ground_state": {"method": "r²SCAN", "program": "dft", "energy_above_hull_meV_per_atom": 10, "band_gap_eV": 0.24, "band_gap_with_spin_orbit_eV": 0.24, "magnetic_order": "none"}, "notes_on_the_results": {"notes": ["Other k-points, in another valley or along a flat band, lie so near an edge in energy that whether the gap is direct is too close to tell. Taken at face value, the valence band is about as high at a point near k = (0, 0.33, 0) as at the zone-boundary point k = (0.5, 0.5, 0).", "In r²SCAN the valence-band top is at Γ, where G₀W₀'s band is too near its own top to tell which is higher.", "On 15 k-points, with the screening and the empty bands cut off at 100 eV, G₀W₀'s gap is an unconverged 1.25 eV between the final edge states. Extrapolating the mesh, from 4 and 15 points, changes that by −0.01 eV. The DFT code's own correction for the incomplete basis, taken from two further runs on that finer mesh, one without it and one with it and with the program's own choice of bands and screening cutoff, changes it by +0.41 eV. An edge lies between the mesh's points, where the correction is interpolated. The numerical error is about ±0.25 eV, mostly from the basis. The basis's share of that error isn't measured for this crystal, but is taken as 40% of the correction, and at least 0.25 eV.", "The compact d levels of Ag converge very slowly with the basis in GW, so where they form a band edge, the gap rests on the DFT code's correction for that basis, and may be off by a few tenths of an eV.", "The gap with spin–orbit coupling isn't given as a value. The coupling leaves r²SCAN with a least direct gap of 0.25 eV, too narrow to rule out an inversion of the bands. Adding its shifts all the same would leave 1.64 eV, which may be far out. If the bands are inverted, the shifts go to the wrong states, and that figure is too wide by about twice r²SCAN's inverted gap.", "As is usual, this G₀W₀ takes only the self-energy's diagonal, and linearises the quasiparticle equation. The weights Z are from the runs without the basis correction.", "The DFT code gives the quasiparticle levels and their correction for the basis, and our own scripts extrapolate them in k-points and interpolate them onto a denser mesh of k-points.", "The remaining notes are on the crystal's structure and ground state.", "The ground state's band edges weren't searched for again with spin–orbit coupling, so its gap with that may be too wide."]}, "run_times": {"this_property": ["G₀W₀@HSE06 quasiparticle energies with their ground state (40 atoms, 4 k-points, 1,488 bands, 100 eV screening cutoff): 93 s on 16 vCPUs (AMD EPYC).", "G₀W₀@HSE06 quasiparticle energies with their ground state (40 atoms, 15 k-points, 1,488 bands, 100 eV screening cutoff): 2.0 min on 60 vCPUs (Intel Xeon).", "r²SCAN single point with band energies, 3 runs (40 atoms): from 11 s (50 k-points, bands at 3 k-points) to 17 s (30 k-points, bands at 9 k-points) on 16 vCPUs (AMD EPYC), summing to 44 s.", "G₀W₀@HSE06 quasiparticle energies without the basis correction, with their ground state (40 atoms, 15 k-points, 1,488 bands, 100 eV screening cutoff): 4.4 min on 60 vCPUs (Intel Xeon).", "G₀W₀@HSE06 quasiparticle energies with the basis correction, with their ground state (40 atoms, 15 k-points, 996 bands, 100 eV screening cutoff): 9.2 min on 60 vCPUs (Intel Xeon).", "r²SCAN+SOC single point with band energies, 2 runs (40 atoms, 30 k-points): 66 s (bands at 9 k-points) and 69 s (with a search for the band edges over many further k-points) on 16 vCPUs (AMD EPYC).", "Together these used 17 vCPU-hours."]}}